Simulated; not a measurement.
{"formula": "La3Pd4Si4", "space_group": "Immm", "property": "electron–phonon coupling and superconductivity", "method": {"name": "Harmonic phonons and their coupling to the electrons by linear response in r²SCAN, without spin–orbit coupling, and then the isotropic Eliashberg equations, with an assumed μ* of 0.13, the conventional value (arXiv:cond-mat/9604124), which we take at the phonons' root mean square energy", "program": "dft", "known_error": "In our tests on 39 superconductors it gave 0.3 to 5.5 times the measured transition temperature, and typically 1.3 times, on 20 its λ was typically 1.5 times the value inferred from experiment, and a few metals that hardly superconduct, or don't, got transitions of up to 12 K."}, "notes": ["The mesh of phonons stands for a supercell 13 Å wide. The electrons' smearing of 0.4 eV, with which the phonons were calculated, can hide a weak charge-density wave. For the sums over the Fermi surface, the phonons and their coupling were interpolated onto a much denser mesh.", "Spin fluctuations are left out, and if they are strong here they would lower the transition, or remove it.", "Our own script gets the gap at 0 K, which is Δ and not 2Δ, from the isotropic transition by Mitrović's fit, the coherence length from that gap, and the penetration depth from λ and the plasma energy, as means over directions for a crystal without defects."], "structure": {"cell": {"a": 4.27, "b": 4.294, "c": 24.61}, "sites": [["La", "2a", 0, 0, 0], ["La", "4j", 0.5, 0, 0.3527], ["Pd", "4i", 0, 0, 0.2484], ["Pd", "4j", 0.5, 0, 0.0987], ["Si", "4i", 0, 0, 0.4511], ["Si", "4j", 0.5, 0, 0.1988]], "relaxed_in": "r²SCAN", "starting_structure": "a calculated one from the Materials Project"}, "values": {"electron_phonon_coupling_lambda": 0.73, "lambda_by_the_element_that_moves": {"La": 0.24, "Pd": 0.27, "Si": 0.21}, "three_lowest_branches_share_of_lambda_percent": 22, "most_strongly_coupled_share_of_the_zone_that_gives_half_of_lambda_percent": 44, "superconducting_temperature_K": 4.1, "superconducting_temperature_at_other_mu_star_K": {"0.10": 5.4, "0.16": 2.9}, "superconducting_temperature_anisotropic_K": 4.6, "superconducting_temperature_by_mcmillans_formula_K": 4.5, "superconducting_temperature_by_allen_and_dynes_formula_K": 4.7, "superconducting_gap_meV": 0.64, "gap_spread_percent": 48, "london_penetration_depth_nm": 74, "coherence_length_nm": 70, "sommerfeld_coefficient_with_phonon_enhancement_mJ_per_K2_per_mol_of_formula_units": 32, "states_of_both_spins_at_fermi_level_per_eV_per_atom": 0.71, "plasma_energy_eV": 3.5, "root_mean_square_fermi_speed_1e6_m_per_s": 0.37, "coupling_weighted_logarithmic_mean_phonon_energy_meV": 13, "coupling_weighted_root_mean_square_phonon_energy_meV": 18, "lambda_times_mean_square_phonon_energy_meV2": 240, "phonon_energy_below_which_half_of_lambda_lies_meV": 12, "highest_phonon_energy_meV": 46}, "measured": ["The measured superconducting critical temperature is 2.15 K (quoted by Kasahara et al., arXiv:0708.0129, 2007).", "Measured: electron–phonon coupling constant 0.52 (polycrystal, by McMillan's formula, McMillan formula with mu* = 0.13)."], "ground_state": {"method": "r²SCAN", "program": "dft", "energy_above_hull_meV_per_atom": 0, "magnetic_order": "none"}, "notes_on_the_results": {"notes": ["The anisotropic transition temperature is from equations that let the gap vary over the Fermi surface, and follow the density of states away from the Fermi level. At a quarter of that temperature, the middle 90% of the states at the Fermi level have gaps of 0.48 to 0.82 meV, a spread of 48% of their mean.", "With an eighth of the points on the mesh for the Fermi surface, λ comes out within 1%, and the transition within 0.1 K. The full mesh's density of states is within 3% of the converged one. The phonons' own mesh wasn't refined. The phonons were calculated directly at none of the wavevectors that would double the primitive cell, so an instability there could be missed."]}, "run_times": {"this_property": ["r²SCAN single point, 2 runs (11 atoms): 9 s (49 k-points) and 28 s (400 k-points) on 4 vCPUs (AMD EPYC).", "r²SCAN relaxation (11 atoms, 200 k-points, 3 steps): 10 s on 16 vCPUs (AMD EPYC).", "r²SCAN DFPT electron–phonon coupling with its ground state, Boltzmann resistivity and Eliashberg equations (11 atoms, 243 k-points, 9-point q-mesh, 4,608-point fine k- and q-mesh): 1.8 h on 60 vCPUs (Intel Xeon).", "Together these used 109 vCPU-hours."]}}